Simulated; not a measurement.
{"formula": "Zn2SnGeP4", "space_group": "I-4", "property": "relaxed structure and formation energy", "method": {"name": "r²SCAN", "program": "dft", "known_error": "On compounds other than oxides and halides in our tests, it missed measured formation enthalpies by 0.06 eV per atom and volumes by 1.6% on average. Its competing phases and elements may have used one too. Put on one zero, their energies agreed within 0.13 meV per atom in nine of ten, but about one magnetic run in fifty ended in another state."}, "notes": ["A learned potential took the relaxation's first steps, and DFT finished it. No distortion of lower symmetry was looked for, except any that an order of spins or orbitals brings, so the crystal may be unstable against one.", "The values with spin–orbit coupling rest on a further run, with no atom moved. All the others leave it out.", "The hull is built from a list of measured and predicted phases of these elements, in the same method. Most of those were relaxed by a learned potential and then loosely by DFT, which in a few left the potential's cell as it was.", "A label such as Zn1 counts that element's sites, in the structure's order.", "Our list of phases has no other structure of this formula, so none was compared.", "The gap in r²SCAN is typically 20 to 30% too narrow, by our tests."], "structure": {"cell": {"a": 5.548, "c": 11.036}, "sites": [["Zn", "2a", 0, 0, 0], ["Zn", "2c", 0, 0.5, 0.25], ["Sn", "2b", 0, 0, 0.5], ["Ge", "2d", 0, 0.5, 0.75], ["P", "8g", 0.2349, 0.2417, 0.8694]], "relaxed_in": "r²SCAN", "before_relaxation": {"source": "a calculated one from the Open Quantum Materials Database", "space_group": "I-4", "cell": {"a": 5.591, "c": 11.153}, "sites": [["Zn", "2a", 0, 0, 0], ["Zn", "2c", 0, 0.5, 0.25], ["Sn", "2b", 0, 0, 0.5], ["Ge", "2d", 0, 0.5, 0.75], ["P", "8g", 0.2352, 0.2413, 0.8694]]}}, "values": {"formation_energy_eV_per_atom": -0.275, "energy_above_hull_meV_per_atom": 7, "cohesive_energy_eV_per_atom": 3.23, "band_gap_eV": 1.4, "gap_is_direct": false, "least_direct_gap_eV": 1.55, "density_g_per_cm3": 4.36, "volume_Å3_per_atom": 21.23, "magnetic_order": "none", "formation_energy_with_spin_orbit_eV_per_atom": -0.274, "band_gap_with_spin_orbit_eV": 1.38, "least_direct_gap_with_spin_orbit_eV": 1.52, "dimensions_of_bonding": 3, "is_polar": false, "nearest_neighbours_Å": {"Ge–P": 2.34, "Zn–P": 2.36, "Sn–P": 2.51}, "neighbours": {"Zn1": "4 P at 2.36 Å [ZnP₄ tetrahedron, angles 105 to 112°]", "Zn2": "4 P at 2.39 Å [ZnP₄ tetrahedron]", "Sn": "4 P at 2.51 Å [SnP₄ tetrahedron]", "Ge": "4 P at 2.34 Å [GeP₄ tetrahedron]", "P": "1 Ge at 2.34 Å, 2 Zn at 2.36 and 2.39 Å and 1 Sn at 2.51 Å"}, "shortest_distances_of_other_pairs_Å": {"Zn–Zn": 3.91, "Zn–Sn": 3.91, "Zn–Ge": 3.91, "Sn–Ge": 3.91}, "lowest_mixture_of_other_formulas": [{"formula": "ZnGeP2", "space_group": "I-42d", "share_of_atoms": 0.5, "formation_energy_eV_per_atom": -0.29, "structure_is_from": "the Materials Project"}, {"formula": "ZnSnP2", "space_group": "I-42d", "share_of_atoms": 0.5, "formation_energy_eV_per_atom": -0.275, "structure_is_from": "the Materials Project"}], "energy_above_that_mixture_meV_per_atom": 7}, "notes_on_the_results": {"notes": ["Through its 4 P, each Zn shares corners with 4 Zn (Zn–P–Zn 111°), 4 Sn and 4 Ge. Through its 4 P, Sn shares corners with 8 Zn and 4 Ge. Through its 4 P, Ge shares corners with 8 Zn and 4 Sn.", "The formation energy is relative to hcp Zn, grey Sn, diamond Ge and black P (measured enthalpies usually start from red P or else from white P, which lies higher).", "No moments survive from a start with parallel spins.", "The band gap is indirect, from Γ to the zone-boundary point k = (0.5, 0.5, 0). The least direct gap lies at Γ. Here k is in the reciprocal axes of the conventional cell."]}, "run_times": {"relaxation_and_ground_state": ["The learned potential PET-MAD, first guess at the structure, which DFT may not use (8 atoms): 8 s on 4 vCPUs (Intel Xeon).", "r²SCAN single point, 3 runs (8 atoms): from 5 s (4×4×4 k-mesh, spin-polarised) to 25 s (245 k-points) on 4 vCPUs, summing to 35 s.", "r²SCAN relaxation (8 atoms, 4×4×4 k-mesh, 5 steps): 19 s on 4 vCPUs (Intel Xeon Platinum 8259CL).", "r²SCAN single point with band energies, 3 runs (8 atoms, 4×4×4 k-mesh): from 4 s (bands at 23 k-points) to 9 s (bands at 81 k-points) on 4 vCPUs (AMD EPYC 9R45), summing to 17 s.", "r²SCAN+SOC single point with band energies (8 atoms, 32 k-points, bands at 9 k-points): 6 s on 16 vCPUs (AMD EPYC).", "Together these used 6.9 vCPU-minutes."]}}